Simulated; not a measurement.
{"series": "Capture at the (+1/0) level of Si on a cation's site, in several hosts", "what_changes": "the host", "about": "These values are gathered from the members' own records, and the series may have further members that aren't given here. A pair of members is compared in the methods that have both. The methods disagree on it if two put it in opposite orders, each by more than any stated margin, and it's otherwise too close to tell if one is within that margin. Signs are counted likewise. A percentage is null where the mean size is within the margin. Agreement between methods doesn't show that they're right.", "quantities": [{"quantity": "the level above the valence band, in eV", "methods_and_checks": ["DFT, in supercells of 120 to 224 sites, with the screened hybrid HSE06, r²SCAN with 1/ε∞ of exact exchange (DD-r²SCAN), the middle-range hybrid HISS and plain r²SCAN. Each has its own band edges and its own curves, along the line between the two charges' minima. A small v is a vacancy. HSE06's levels passed their lab check, missing 55 measured ones, mostly in Si, Ge and GaN, by 0.13 eV on average (10% of the gap), while HISS's and r²SCAN's failed it. HSE06's differences within a host missed by 0.14 eV, nearly their own mean size, its only three in oxides were about 0.4 eV too shallow, and no gate oxide or silicon nitride was checked."], "members": [{"member": "Si_Sn in rutile SnO₂", "note": "Its own record has further notes. It's outside the gap in r²SCAN.", "HSE06": 0.49, "DD-r²SCAN": 1.17, "HISS": 1.18}, {"member": "Si_La in hexagonal La₂O₃", "note": "0 is never the stable charge. Its own record has further notes.", "HSE06": 4.74, "DD-r²SCAN": 5.23, "HISS": 5.38, "r²SCAN": 3.96}, {"member": "Si_B in bulk hexagonal BN", "note": "Its own record has further notes.", "HSE06": 3.51, "DD-r²SCAN": 4.03, "HISS": 3.99, "r²SCAN": 2.86}, {"member": "Si_Hf in Hf₀.₅Zr₀.₅O₂ in hafnia's polar orthorhombic form, with Hf and Zr in alternate (001) planes", "note": "Its own record has further notes. In Si_Hf(+1), Si has left its site. In Si_Hf(0), Si has left its site.", "HSE06": 1.04, "DD-r²SCAN": 1.44, "HISS": 1.57, "r²SCAN": 0.37}, {"member": "Si_Y in bixbyite Y₂O₃", "note": "It lies on site 2 of Y's 2 kinds (6 O at a mean 2.28 Å in the crystal). 0 is never the stable charge. Its own record has further notes.", "HSE06": 4.95, "DD-r²SCAN": 5.66, "HISS": 5.63, "r²SCAN": 4.15}, {"member": "Si_Hf in monoclinic HfO₂", "HSE06": 0.7, "DD-r²SCAN": 1.14, "HISS": 1.11, "r²SCAN": 0.08}, {"member": "Si_B in cubic BN", "note": "0 is never the stable charge. Its own record has further notes.", "HSE06": 5.76, "DD-r²SCAN": 6.34, "HISS": 6.58}, {"member": "Si_Hf in polar orthorhombic HfO₂", "HSE06": 0.98, "DD-r²SCAN": 1.41, "HISS": 1.49, "r²SCAN": 0.28}, {"member": "Si_Al in θ-Al₂O₃", "note": "It lies on site 1 of Al's 2 kinds (4 O at a mean 1.77 Å in the crystal). 0 is never the stable charge.", "HSE06": 6.26, "DD-r²SCAN": 7.5, "HISS": 7.11, "r²SCAN": 5.35}, {"member": "Si_Hf in hafnon, HfSiO₄", "note": "Its own record has further notes. The search for starts, in HSE06 or r²SCAN, met a state well under its own lowest Si_Hf(+1), at this charge or another, in which the host had rearranged further or another defect had formed. That state wasn't taken as a start.", "HSE06": 0.63, "DD-r²SCAN": 1.39, "HISS": 1.17}, {"member": "Si_Al in α-Al₂O₃", "note": "0 is never the stable charge.", "HSE06": 7.65, "DD-r²SCAN": 8.7, "HISS": 8.39, "r²SCAN": 6.76}]}, {"quantity": "the mean of the two charges' relaxation energies, in eV", "methods_and_checks": ["DFT, in supercells of 120 to 224 sites, with the screened hybrid HSE06, r²SCAN with 1/ε∞ of exact exchange (DD-r²SCAN), the middle-range hybrid HISS and plain r²SCAN. Each has its own band edges and its own curves, along the line between the two charges' minima. A small v is a vacancy. These missed their lab check: 20 in HSE06, mostly in GaN, were too large by 0.17 eV on average (53% of their mean), as an offset and not a factor, though changes within a host were good to 28%."], "members": [{"member": "Si_Sn in rutile SnO₂", "note": "Its own record has further notes. HSE06's and r²SCAN's rest on an extended curve.", "HSE06": 1.22, "DD-r²SCAN": 1.29, "HISS": 1.48, "r²SCAN": 0.35}, {"member": "Si_La in hexagonal La₂O₃", "note": "0 is never the stable charge. Its own record has further notes. HSE06's, DD-r²SCAN's, HISS's and r²SCAN's rest on an extended curve.", "HSE06": 0.98, "DD-r²SCAN": 1.04, "HISS": 1.04, "r²SCAN": 0.88}, {"member": "Si_B in bulk hexagonal BN", "note": "Its own record has further notes. DD-r²SCAN's, HISS's and r²SCAN's rest on an extended curve. In HSE06 the relaxation energy of Si_B(0) is from a calculated point that the curves leave out, where the carrier has partly spread.", "HSE06": 1.73, "HISS": 2.31, "r²SCAN": 2.0}, {"member": "Si_Hf in Hf₀.₅Zr₀.₅O₂ in hafnia's polar orthorhombic form, with Hf and Zr in alternate (001) planes", "note": "Its own record has further notes. In Si_Hf(+1), Si has left its site. In Si_Hf(0), Si has left its site. HSE06's, DD-r²SCAN's and r²SCAN's rest on an extended curve.", "HSE06": 1.47, "DD-r²SCAN": 1.53, "HISS": 1.63, "r²SCAN": 1.25}, {"member": "Si_Y in bixbyite Y₂O₃", "note": "It lies on site 2 of Y's 2 kinds (6 O at a mean 2.28 Å in the crystal). 0 is never the stable charge. Its own record has further notes. r²SCAN's rests on an extended curve.", "HSE06": 1.04, "DD-r²SCAN": 1.15, "r²SCAN": 0.99}, {"member": "Si_Hf in monoclinic HfO₂", "note": "HSE06's, DD-r²SCAN's and r²SCAN's rest on an extended curve.", "HSE06": 1.41, "DD-r²SCAN": 1.45, "HISS": 1.5}, {"member": "Si_B in cubic BN", "note": "0 is never the stable charge. Its own record has further notes. DD-r²SCAN's and HISS's rest on an extended curve."}, {"member": "Si_Hf in polar orthorhombic HfO₂", "note": "HSE06's, DD-r²SCAN's and r²SCAN's rest on an extended curve.", "HSE06": 1.64, "DD-r²SCAN": 1.74, "HISS": 1.84}, {"member": "Si_Al in θ-Al₂O₃", "note": "It lies on site 1 of Al's 2 kinds (4 O at a mean 1.77 Å in the crystal). 0 is never the stable charge. HSE06's, DD-r²SCAN's, HISS's and r²SCAN's rest on an extended curve.", "DD-r²SCAN": 2.76, "HISS": 2.79, "r²SCAN": 2.6}, {"member": "Si_Hf in hafnon, HfSiO₄", "note": "Its own record has further notes.", "HSE06": 1.04, "DD-r²SCAN": 1.29}, {"member": "Si_Al in α-Al₂O₃", "note": "0 is never the stable charge. HSE06's, DD-r²SCAN's, HISS's and r²SCAN's rest on an extended curve.", "HSE06": 2.55, "DD-r²SCAN": 3.07, "HISS": 3.08, "r²SCAN": 2.45}]}, {"quantity": "the classical barrier to capturing an electron, in eV, where the level is in the gap and the curves give one under 2.5", "methods_and_checks": ["DFT, in supercells of 120 to 224 sites, with the screened hybrid HSE06, r²SCAN with 1/ε∞ of exact exchange (DD-r²SCAN), the middle-range hybrid HISS and plain r²SCAN. Each has its own band edges and its own curves, along the line between the two charges' minima. A small v is a vacancy. These missed their lab check: half of 16 in HSE06 were 0.12 to 2.3 eV where the measured activation energy is under 0.09, so a high one doesn't show that the real capture is slow."], "members": [{"member": "Si_Sn in rutile SnO₂", "note": "Its own record has further notes."}, {"member": "Si_La in hexagonal La₂O₃", "note": "0 is never the stable charge. Its own record has further notes. HSE06's, DD-r²SCAN's, HISS's and r²SCAN's rest on an extended curve.", "HSE06": 0.05, "DD-r²SCAN": 0.01, "HISS": 0.06}, {"member": "Si_B in bulk hexagonal BN", "note": "Its own record has further notes. HSE06's, HISS's and r²SCAN's rest on an extended curve.", "HSE06": 0.01, "HISS": 0.03, "r²SCAN": 0.02}, {"member": "Si_Hf in Hf₀.₅Zr₀.₅O₂ in hafnia's polar orthorhombic form, with Hf and Zr in alternate (001) planes", "note": "Its own record has further notes. In Si_Hf(+1), Si has left its site. In Si_Hf(0), Si has left its site."}, {"member": "Si_Y in bixbyite Y₂O₃", "note": "It lies on site 2 of Y's 2 kinds (6 O at a mean 2.28 Å in the crystal). 0 is never the stable charge. Its own record has further notes. HSE06's, DD-r²SCAN's, HISS's and r²SCAN's rest on an extended curve.", "HSE06": 0.03, "DD-r²SCAN": 0.0, "HISS": 0.03, "r²SCAN": 0.05}, {"member": "Si_Hf in monoclinic HfO₂"}, {"member": "Si_B in cubic BN", "note": "0 is never the stable charge. Its own record has further notes. DD-r²SCAN's and HISS's rest on an extended curve.", "HSE06": 0.04, "DD-r²SCAN": 0.04}, {"member": "Si_Hf in polar orthorhombic HfO₂"}, {"member": "Si_Al in θ-Al₂O₃", "note": "It lies on site 1 of Al's 2 kinds (4 O at a mean 1.77 Å in the crystal). 0 is never the stable charge. HSE06's, DD-r²SCAN's, HISS's and r²SCAN's rest on an extended curve."}, {"member": "Si_Hf in hafnon, HfSiO₄", "note": "Its own record has further notes. HSE06's is over 2.5."}, {"member": "Si_Al in α-Al₂O₃", "note": "0 is never the stable charge. HSE06's, DD-r²SCAN's, HISS's and r²SCAN's rest on an extended curve."}]}, {"quantity": "the classical barrier to capturing a hole, in eV, where the level is in the gap and the curves give one under 2.5", "methods_and_checks": ["DFT, in supercells of 120 to 224 sites, with the screened hybrid HSE06, r²SCAN with 1/ε∞ of exact exchange (DD-r²SCAN), the middle-range hybrid HISS and plain r²SCAN. Each has its own band edges and its own curves, along the line between the two charges' minima. A small v is a vacancy. These missed their lab check: half of 16 in HSE06 were 0.12 to 2.3 eV where the measured activation energy is under 0.09, so a high one doesn't show that the real capture is slow."], "members": [{"member": "Si_Sn in rutile SnO₂", "note": "Its own record has further notes. HSE06's, DD-r²SCAN's and HISS's rest on an extended curve.", "DD-r²SCAN": 0.01, "HISS": 0.02}, {"member": "Si_La in hexagonal La₂O₃", "note": "0 is never the stable charge. Its own record has further notes. HSE06's is over 2.5."}, {"member": "Si_B in bulk hexagonal BN", "note": "Its own record has further notes. HSE06's is not found, as the level stops moving."}, {"member": "Si_Hf in Hf₀.₅Zr₀.₅O₂ in hafnia's polar orthorhombic form, with Hf and Zr in alternate (001) planes", "note": "Its own record has further notes. In Si_Hf(+1), Si has left its site. In Si_Hf(0), Si has left its site. HSE06's, DD-r²SCAN's and r²SCAN's rest on an extended curve.", "HSE06": 0.02, "DD-r²SCAN": 0.0, "HISS": 0.0}, {"member": "Si_Y in bixbyite Y₂O₃", "note": "It lies on site 2 of Y's 2 kinds (6 O at a mean 2.28 Å in the crystal). 0 is never the stable charge. Its own record has further notes. HSE06's is over 2.5."}, {"member": "Si_Hf in monoclinic HfO₂", "note": "HSE06's, DD-r²SCAN's and r²SCAN's rest on an extended curve.", "HSE06": 0.06, "DD-r²SCAN": 0.0, "HISS": 0.01}, {"member": "Si_B in cubic BN", "note": "0 is never the stable charge. Its own record has further notes. HSE06's is over 2.5."}, {"member": "Si_Hf in polar orthorhombic HfO₂", "note": "HSE06's, DD-r²SCAN's, HISS's and r²SCAN's rest on an extended curve.", "HSE06": 0.06, "DD-r²SCAN": 0.01, "HISS": 0.03}, {"member": "Si_Al in θ-Al₂O₃", "note": "It lies on site 1 of Al's 2 kinds (4 O at a mean 1.77 Å in the crystal). 0 is never the stable charge."}, {"member": "Si_Hf in hafnon, HfSiO₄", "note": "Its own record has further notes. In DD-r²SCAN the carrier moves to other atoms on the way to the valence band, and the curves follow it.", "HSE06": 0.02, "DD-r²SCAN": 0.04, "HISS": 0.0}, {"member": "Si_Al in α-Al₂O₃", "note": "0 is never the stable charge. HSE06's is over 2.5."}]}]}